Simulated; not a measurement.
{"material": "Hf0.5Zr0.5O2 with Y on 6.25% of the cation sites, Sc on 6.25% of the cation sites and compensating vacancies on 3.12% of the O sites, stress-free", "series": ["Hf0.5Zr0.5O2 with 2 X on cation sites, 2 Sc on cation sites and 2 anion vacancies, in a cell of 32 formula units, stress-free: the element X changes", "Hf0.5Zr0.5O2 with 2 Y on cation sites, 2 X on cation sites and 2 anion vacancies, in a cell of 32 formula units, stress-free: the element X changes", "Hf0.5Zr0.5O2 with n Y on cation sites, n Sc on cation sites and n anion vacancies, in a cell of 32 formula units, stress-free: the number n changes", "Fluorite oxides with 2 Y on cation sites, 2 Sc on cation sites and 2 anion vacancies, in a cell of 32 formula units, stress-free: the host changes"], "method": "Plane-wave PAW DFT in our DFT code, with static nuclei, in a neutral periodic cell of 32 formula units, Hf14Zr14Y2Sc2O62. Structures were searched with the learned potential PET-MAD, which also proposed the steps, and relaxed on r²SCAN+rVV10's forces at the k-point (¼, ¼, ¼). Values in r²SCAN, PBEsol and LDA are each relaxed again in that functional, on its own lattice, and HSE06's are single points on the r²SCAN+rVV10 structures. Energies, gaps and charges are taken on four k-points that include Γ, after a search for lower electronic states, which also tries spin in the main method, and in the others if the gap is narrow. A gap is between the last filled and the first empty level there, a defect's included. The smooth cutoff is centred at 570 eV, or 510 eV in HSE06. The cell's edges are free and its angles held. The polar phase's long axis is a, its polar and spacer layers alternate along b, and its polar axis is c. Space groups are those of the pure oxides. The starting state was tested for a plateau by relaxing its atoms further, towards 0.001 eV/Å, and then its cell if they moved, and any fall of over 0.5 meV per formula unit was kept. The reversed states and any minimum on a route weren't tested so. The cations are in one fixed quasi-random arrangement. Coordinations are Hoppe's effective ones, with their weighted bond lengths. The dopants' and vacancies' sites aren't searched again in the reversed state, so it can differ in energy. Uniform reversal is a climbing elastic band on which the rows of anions along c are held in step, as is the ions' net shift along a and b. The atoms are otherwise free. A barrier is its top over the starting state. That top wasn't tested for a second unstable direction, so a lower way may lie beside it. The polarisation is half the charge that a reversal moves along c, by Berry phases. Those phases, and the images' and the reversed state's energies, are at (¼, ¼, ¼). The steepest slope is the field along c at which the band's own path would run downhill throughout. Nothing is relaxed in a field, so it only estimates the intrinsic coercive field. Real films switch by nuclei and moving walls, at lower fields. The free path holds no atoms, and its barrier depends on the cell's size. It was searched with PET-MAD, on which its way between the saddles rests. The other methods have only the saddle that is highest in the main one.", "known_errors": ["The checks against measurements give mean differences, for r²SCAN+rVV10 unless another method is named. Our marks were set beforehand. A value's is in brackets, and changes between compositions or stresses have to be within 50% of their size, with 80% going the right way.", "The polarisation by the tetragonal route, against spontaneous ones inferred from Y-doped HfO2 films: 12% off on 3 values (mark 20%). This met our marks.", "That polarisation, against √3 times the remanent one of (111) HfO2 films with Ce, Y or Zr: 2.1 times as large on 5 values (mark 20%); the changes are 46% off; 2 of 2 go the right way. This missed our marks. A remanent value counts only the part of a film that is polar and switches.", "The steepest slope of a uniform reversal's energy against its polarisation, on the route where it's least, against the coercive fields along c of (111) HfO2 films with Ce, Y or Zr: 7.7 times as large on 5 values (mark 50%). This missed our marks. Films switch by nuclei and moving walls.", "Barriers have no measured values. Other dopants weren't checked, nor the effects of vacancies or strain.", "VASP's r²SCAN+rVV10 differs by 4% on 22 barriers (of 74 meV per formula unit on average).", "In undoped crystals, on 24 barriers (of 106 meV per formula unit on average), the differences from the RPA are 5% for r²SCAN+rVV10, 7% for r²SCAN, 5% for PBEsol, 9% for LDA and 12% for HSE06.", "The free path is searched twice, the second time harder, and the lower sound one is kept. ", "Our DFT code warns that the Berry phases' mesh is coarse, but 2×2×4 k-points changed 15 polarisations by 0.3% at most.", "Another quasi-random arrangement of the dopants changed 48 uniform barriers by 11% on average, and 37 meV per formula unit at most."], "doubts": ["Some of these results are doubtful; see the notes after them."], "starting_state": {"r²SCAN+rVV10": {"a_b_c_A": [5.204, 5.078, 5.099], "volume_per_cation_site_A3": 33.69, "by_element": {"Y": {"coordination": 7.1, "bond_A": 2.294, "bader_charge_e": 2.26}, "Hf": {"coordination": 6.6, "bond_A": 2.127, "bader_charge_e": 2.73}, "Zr": {"coordination": 6.5, "bond_A": 2.146, "bader_charge_e": 2.69}, "Sc": {"coordination": 6.0, "bond_A": 2.127, "bader_charge_e": 2.11}, "O": {"coordination": 3.4, "bond_A": 2.143, "bader_charge_e": -1.36}}, "mean_anion_shifts_from_fluorite_A": {"tetragonal_along_a": 0.271, "polar_along_c": 0.166, "antipolar_along_c": 0.157}}, "gap_eV": {"r²SCAN+rVV10": 4.3, "HSE06": 5.46}}, "uniform_reversal": {"by the tetragonal structure": {"motion": "The threefold oxygens go back through their fluorite sites, and the same layers end polar.", "barrier_meV_per_formula_unit": {"r²SCAN+rVV10": 25.5, "r²SCAN": 24.6, "HSE06": 23.1}, "polarisation_uC_per_cm2": {"r²SCAN+rVV10": 36.3, "r²SCAN": 36.6, "PBEsol": 36.9}, "steepest_slope_as_a_field_there_and_back_MV_per_cm": {"r²SCAN+rVV10": [6.4, 4.5], "r²SCAN": [5.9, 4.8], "PBEsol": [6.0, 4.4]}, "reversed_state's_energy_meV_per_formula_unit": {"r²SCAN+rVV10": 15.4, "r²SCAN": 13.5, "PBEsol": 13.3}, "r²SCAN+rVV10": {"tetragonal_minimum": "yes", "anions'_mean_travel_against_the_cations_A": 0.395, "effective_charge_of_an_anion_over_that_travel_e": -1.99, "images": {"charge_switched_uC_per_cm2": [0.0, 3.6, 7.5, 11.6, 17.6, 22.2, 25.9, 33.5, 43.7, 55.0, 61.3, 67.3, 72.5], "energy_meV_per_formula_unit": [0.0, 1.8, 4.9, 6.1, 4.1, 1.3, -0.4, 6.3, 19.1, 25.4, 23.8, 19.1, 15.4], "largest_force_left_eV_per_A": 0.07}}, "top": {"r²SCAN+rVV10": {"a_b_c_A": [5.201, 5.086, 5.101], "volume_per_cation_site_A3": 33.74, "by_element": {"Y": {"coordination": 7.1, "bond_A": 2.291, "bader_charge_e": 2.25}, "Hf": {"coordination": 6.4, "bond_A": 2.125, "bader_charge_e": 2.73}, "Zr": {"coordination": 6.5, "bond_A": 2.143, "bader_charge_e": 2.69}, "Sc": {"coordination": 5.6, "bond_A": 2.107, "bader_charge_e": 2.11}, "O": {"coordination": 3.3, "bond_A": 2.141, "bader_charge_e": -1.36}}, "mean_anion_shifts_from_fluorite_A": {"tetragonal_along_a": 0.263, "polar_along_c": -0.126, "antipolar_along_c": -0.114}}, "gap_eV": {"r²SCAN+rVV10": 4.24, "HSE06": 5.38}}}, "with the layers changing roles": {"motion": "The spacer layers turn polar as the polar ones turn into spacers. Halfway is the Pbcn structure, or the tetragonal one where the antipolar shift vanishes.", "barrier_meV_per_formula_unit": {"r²SCAN+rVV10": 42.2, "r²SCAN": 38.8, "PBEsol": 40.4, "HSE06": 37.7}, "polarisation_uC_per_cm2": {"r²SCAN+rVV10": 35.9, "r²SCAN": 35.9, "PBEsol": 36.5}, "reversed_state's_energy_meV_per_formula_unit": {"r²SCAN+rVV10": 36.4, "r²SCAN": 33.2}, "no_field": "In r²SCAN+rVV10, r²SCAN and PBEsol the band takes another way, or is too irregular for one.", "antipolar_shift_near_halfway_A": {"r²SCAN+rVV10": 0.03, "r²SCAN": 0.04, "PBEsol": 0.03}, "r²SCAN+rVV10": {"anions'_mean_travel_against_the_cations_A": 0.393, "effective_charge_of_an_anion_over_that_travel_e": -1.98, "images": {"charge_switched_uC_per_cm2": [0.0, 6.5, 15.8, 18.1, 21.7, 17.3, 15.5, 19.6, 27.8, 38.2, 49.5, 58.9, 71.9], "energy_meV_per_formula_unit": [0.0, 2.7, 6.8, 6.9, 6.8, 6.8, 6.7, 6.9, 9.6, 22.4, 37.4, 42.1, 36.4], "largest_force_left_eV_per_A": 0.05}}, "top": {"r²SCAN+rVV10": {"a_b_c_A": [5.228, 5.094, 5.094], "volume_per_cation_site_A3": 33.92, "by_element": {"Y": {"coordination": 7.0, "bond_A": 2.281, "bader_charge_e": 2.25}, "Hf": {"coordination": 6.3, "bond_A": 2.117, "bader_charge_e": 2.73}, "Zr": {"coordination": 6.4, "bond_A": 2.14, "bader_charge_e": 2.69}, "Sc": {"coordination": 5.3, "bond_A": 2.082, "bader_charge_e": 2.1}, "O": {"coordination": 3.3, "bond_A": 2.135, "bader_charge_e": -1.36}}, "mean_anion_shifts_from_fluorite_A": {"tetragonal_along_a": 0.289, "polar_along_c": -0.148, "antipolar_along_c": 0.151}}, "gap_eV": {"r²SCAN+rVV10": 4.11, "HSE06": 5.25}}}, "across the cation planes": {"motion": "The threefold oxygens go on through a plane of cations, by the Pbcm structure. That moves charge the opposite way to the other two routes.", "barrier_meV_per_formula_unit": {"r²SCAN+rVV10": 176.1, "r²SCAN": 177.5, "PBEsol": 171.3, "HSE06": 190.9}, "polarisation_uC_per_cm2": {"r²SCAN+rVV10": 77.3, "r²SCAN": 76.2, "PBEsol": 77.1}, "steepest_slope_as_a_field_there_and_back_MV_per_cm": {"r²SCAN+rVV10": [23.4, 22.4], "r²SCAN": [24.6, 24.3], "PBEsol": [24.8]}, "reversed_state's_energy_meV_per_formula_unit": {"r²SCAN+rVV10": 22.3, "r²SCAN": 19.8, "PBEsol": 20.1}, "r²SCAN+rVV10": {"anions'_mean_travel_against_the_cations_A": 0.842, "effective_charge_of_an_anion_over_that_travel_e": -2.0, "images": {"charge_switched_uC_per_cm2": [0.0, 7.8, 12.9, 20.0, 28.6, 43.5, 63.7, 87.3, 108.8, 123.4, 136.3, 146.1, 154.7], "energy_meV_per_formula_unit": [0.0, 3.1, 7.7, 29.5, 71.4, 125.1, 160.5, 175.9, 158.1, 119.4, 72.9, 30.6, 22.3], "largest_force_left_eV_per_A": 0.07}}, "top": {"r²SCAN+rVV10": {"a_b_c_A": [5.262, 5.022, 5.089], "volume_per_cation_site_A3": 33.62, "by_element": {"Y": {"coordination": 6.7, "bond_A": 2.294, "bader_charge_e": 2.24}, "Hf": {"coordination": 6.0, "bond_A": 2.096, "bader_charge_e": 2.7}, "Zr": {"coordination": 6.3, "bond_A": 2.136, "bader_charge_e": 2.67}, "Sc": {"coordination": 6.0, "bond_A": 2.149, "bader_charge_e": 2.13}, "O": {"coordination": 3.1, "bond_A": 2.116, "bader_charge_e": -1.35}}, "mean_anion_shifts_from_fluorite_A": {"tetragonal_along_a": 0.279, "polar_along_c": 0.644, "antipolar_along_c": 0.645}}, "gap_eV": {"r²SCAN+rVV10": 4.06, "HSE06": 5.13}}}}, "easiest_uniform_route": {"r²SCAN+rVV10": "by the tetragonal structure", "r²SCAN": "by the tetragonal structure", "HSE06": "by the tetragonal structure"}, "lowest_free_path_found": {"search": "PET-MAD relaxed 14 paths, towards 3 reversed states. The one that was kept, by its r²SCAN+rVV10 top, began as the route by the tetragonal structure, taken as a moving front. It has 1 high summit in PET-MAD, of which r²SCAN+rVV10 refined 1.", "barrier_meV_per_formula_unit": {"r²SCAN+rVV10": 19.5, "r²SCAN": 18.3, "PBEsol": 17.3, "HSE06": 16.8}, "note": "Its rows of oxygen are in step at its top, as at a saddle of uniform reversal, though a single atom can lead the motion there. That top is lower than the bands above found.", "r²SCAN+rVV10": {"barrier_eV_per_cell": 0.62, "rows_of_oxygen_at_the_top": {"under a fifth of the way": 0, "on their way": 4, "over four fifths of the way": 4}}, "top": {"r²SCAN+rVV10": {"a_b_c_A": [5.215, 5.079, 5.104], "volume_per_cation_site_A3": 33.8, "by_element": {"Y": {"coordination": 7.0, "bond_A": 2.278, "bader_charge_e": 2.25}, "Hf": {"coordination": 6.5, "bond_A": 2.127, "bader_charge_e": 2.73}, "Zr": {"coordination": 6.5, "bond_A": 2.141, "bader_charge_e": 2.69}, "Sc": {"coordination": 5.6, "bond_A": 2.103, "bader_charge_e": 2.1}, "O": {"coordination": 3.4, "bond_A": 2.14, "bader_charge_e": -1.36}}, "mean_anion_shifts_from_fluorite_A": {"tetragonal_along_a": 0.282, "polar_along_c": -0.166, "antipolar_along_c": -0.157}}, "gap_eV": {"r²SCAN+rVV10": 4.13, "HSE06": 5.26}}}, "changes": {"from": "Hf0.5Zr0.5O2, stress-free", "the barrier to uniform reversal by the tetragonal structure, in meV per formula unit": {"r²SCAN+rVV10": -36.7, "r²SCAN": -36.5, "HSE06": -36.3, "methods_agree_on_the_sign": "yes among these, but the polar phase isn't kept in LDA"}, "the barrier to uniform reversal with the layers changing roles, in meV per formula unit": "Not compared, as the two cases' bands pass by different structures halfway.", "the barrier to uniform reversal across the cation planes, in meV per formula unit": {"r²SCAN+rVV10": 27.9, "r²SCAN": 15.7, "PBEsol": 18.9, "HSE06": 9.4, "methods_agree_on_the_sign": "yes among these, but the polar phase isn't kept in LDA"}, "the barrier on the lowest free path found, in meV per formula unit": {"methods_agree_on_the_sign": "yes among these, but the polar phase isn't kept in LDA", "note": "The two paths lead to different reversed states, by different routes, which the methods can rank differently. The two paths differ in kind, as only one has its rows in step at its top."}, "the polarisation that reverses by the tetragonal structure, in μC/cm²": {"r²SCAN+rVV10": -17.5, "r²SCAN": -15.4, "PBEsol": -17.6, "methods_agree_on_the_sign": "yes among these, but the polar phase isn't kept in LDA"}, "the polarisation that reverses across the cation planes, in μC/cm²": {"r²SCAN+rVV10": 10.0, "r²SCAN": 7.7, "PBEsol": 10.1, "methods_agree_on_the_sign": "yes among these, but the polar phase isn't kept in LDA"}}, "r²SCAN+rVV10_structure_at_the_top_by_the_tetragonal_structure": {"cell_A": [[10.402, 0.0, 0.0], [0.0, 10.172, 0.0], [0.0, 0.0, 10.203]], "fractional_positions": {"Y": "0.9901 0.0040 0.0214; 0.4979 0.4975 0.5096", "Hf": "0.9862 0.0127 0.5190; 0.0047 0.2560 0.7705; 0.9924 0.5041 0.5192; 0.0168 0.7465 0.2774; 0.2376 0.2487 0.5157; 0.2439 0.7385 0.5286; 0.5107 0.2466 0.2737; 0.4935 0.2457 0.7626; 0.5175 0.5138 0.0048; 0.5116 0.7418 0.2677; 0.7562 0.0129 0.7712; 0.7368 0.2532 0.0247; 0.7365 0.2458 0.5291; 0.7350 0.7626 0.0102", "Zr": "0.0177 0.2543 0.2655; 0.9923 0.5105 0.0293; 0.0118 0.7425 0.7771; 0.2550 0.9993 0.2654; 0.2358 0.9996 0.7499; 0.2398 0.2295 0.0000; 0.2636 0.5077 0.7736; 0.2436 0.7379 0.0297; 0.5037 0.0145 0.0249; 0.4907 0.0030 0.5161; 0.7654 0.0113 0.2758; 0.7634 0.5124 0.2723; 0.7626 0.5128 0.7712; 0.7423 0.7511 0.5180", "Sc": "0.2561 0.5176 0.2845; 0.5118 0.7372 0.7453", "O": "0.1462 0.1169 0.1366; 0.1073 0.1178 0.3844; 0.1325 0.1181 0.6295; 0.1091 0.1210 0.8799; 0.1145 0.3625 0.1184; 0.1597 0.3701 0.3833; 0.0834 0.3592 0.6208; 0.1645 0.3561 0.8639; 0.1415 0.6141 0.1488; 0.1132 0.6224 0.4018; 0.1406 0.6130 0.6476; 0.1154 0.6127 0.8974; 0.1015 0.8581 0.1371; 0.1739 0.8636 0.3843; 0.0878 0.8685 0.6313; 0.1707 0.8559 0.8754; 0.3930 0.1600 0.1313; 0.3558 0.1375 0.3894; 0.3829 0.1274 0.6406; 0.3574 0.0883 0.8878; 0.4040 0.3928 0.3385; 0.3411 0.3740 0.6332; 0.4031 0.3724 0.8999; 0.3963 0.6135 0.1422; 0.3626 0.6512 0.3931; 0.3845 0.6258 0.6451; 0.3690 0.6383 0.8942; 0.3419 0.8989 0.0974; 0.4231 0.9024 0.3510; 0.3454 0.8785 0.6349; 0.6393 0.1145 0.1447; 0.6109 0.1178 0.3977; 0.6317 0.1110 0.6464; 0.6018 0.1446 0.8976; 0.5798 0.3626 0.1245; 0.6632 0.3612 0.3767; 0.5952 0.3531 0.6384; 0.6609 0.3900 0.8908; 0.6514 0.6182 0.1306; 0.6188 0.6198 0.3808; 0.6460 0.6190 0.6395; 0.6172 0.6350 0.8833; 0.5790 0.8529 0.1151; 0.6695 0.8589 0.3611; 0.5855 0.8558 0.6072; 0.6277 0.8914 0.8767; 0.8860 0.1510 0.1518; 0.8597 0.1408 0.4041; 0.8858 0.1424 0.6493; 0.8492 0.1440 0.8939; 0.8402 0.4006 0.1133; 0.9191 0.4024 0.3578; 0.8355 0.4006 0.6105; 0.9175 0.4013 0.8648; 0.8980 0.6428 0.1515; 0.8649 0.6394 0.3983; 0.8965 0.6423 0.6461; 0.8634 0.6384 0.9023; 0.8254 0.9002 0.1139; 0.9241 0.9020 0.3588; 0.8284 0.9099 0.6032; 0.8933 0.8851 0.8550"}}, "notes_on_the_results": {"doubts": ["The cell that is listed as the polar phase is strongly distorted, and lies 42% of the way to the tetragonal phase. The other energies count from it.", "In LDA, the polar phase relaxed to a structure nearer to the tetragonal phase. It ended 0.20 Å rms from the pure tetragonal phase, with 0 atoms over 0.7 Å from its sites, and 18% of the way to the monoclinic phase.", "The free path reaches the same state as the route by the tetragonal structure over a lower top whose rows are also in step, so that band's barrier may be only an upper bound. The rest of the free path needn't be uniform, though."]}, "run_times": ["tighter r²SCAN+rVV10 relaxations of the phases in our DFT code, 12 runs (94 atoms): 54 to 240 s each on 8 vCPUs (Intel Xeon).", "one route's r²SCAN+rVV10 relaxations and elastic bands in our DFT code, with starts and steps from PET-MAD, 3 runs (94 atoms): 938 to 2,265 s each on 8 vCPUs (Intel Xeon).", "a search for paths with PET-MAD, and its r²SCAN+rVV10 saddles in our DFT code, 2 runs (94 atoms): 944 to 1,038 s each on 16 vCPUs (Intel Xeon).", "r²SCAN+rVV10 single points in our DFT code, with a search for lower electronic states and Bader charges (94 atoms): 1,331 s on 8 vCPUs (AMD EPYC).", "the phases, bands and saddle relaxed again in r²SCAN, in our DFT code, with steps from PET-MAD (94 atoms): 1,850 s on 8 vCPUs (AMD EPYC).", "tighter r²SCAN relaxations of the phases in our DFT code (94 atoms): 376 s on 8 vCPUs (AMD EPYC).", "r²SCAN single points in our DFT code, with a search for lower electronic states (94 atoms): 728 s on 8 vCPUs (AMD EPYC).", "the phases, bands and saddle relaxed again in PBEsol, in our DFT code, with steps from PET-MAD (94 atoms): 857 s on 8 vCPUs (Intel Xeon).", "tighter PBEsol relaxations of the phases in our DFT code (94 atoms): 184 s on 8 vCPUs (Intel Xeon).", "PBEsol single points in our DFT code, with a search for lower electronic states (94 atoms): 1,395 s on 8 vCPUs (Intel Xeon).", "the phases, bands and saddle relaxed again in LDA, in our DFT code, with steps from PET-MAD (94 atoms): 633 s on 8 vCPUs (Intel Xeon).", "tighter LDA relaxations of the phases in our DFT code (94 atoms): 197 s on 8 vCPUs (Intel Xeon).", "LDA single points in our DFT code, with a search for lower electronic states (94 atoms): 143 s on 8 vCPUs (Intel Xeon).", "HSE06 single points in our DFT code, with a search for lower electronic states, 2 runs (94 atoms): 14 to 67 s each on one H100.", "r²SCAN+rVV10 single points in our DFT code, with a search for lower electronic states and Berry phases (94 atoms): 1,562 s on 8 vCPUs (AMD EPYC).", "r²SCAN single points in our DFT code, with a search for lower electronic states and Berry phases (94 atoms): 2,585 s on 8 vCPUs (Intel Xeon).", "PBEsol single points in our DFT code, with a search for lower electronic states and Berry phases (94 atoms): 524 s on 8 vCPUs (AMD EPYC).", "r²SCAN+rVV10 single points in our DFT code, with a search for lower electronic states, 2 runs (94 atoms): 199 to 301 s each on 8 vCPUs (Intel Xeon)."]}